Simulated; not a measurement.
{"material": "amorphous SiO₂/largely crystalline HfO₂ with an oxide layer of 50% Gd and 50% Y", "family": "dipole layers between amorphous silica and largely crystalline hafnia", "design": {"dopant": "Y", "codopant": "Gd", "share": 50}, "added_cations_1e14_per_cm2": {"Gd": 3.63, "Y": 3.63}, "method": "Learned potentials made this structure. NEP89 quenched the two films, and PET-MAD relaxed them, and then, with every mass set to 25 u, melted the middle of the stack at 5000 K, held it at 3200 K for 4.5 ps, cooled it to 1400 K in 9 ps and then to 100 K, and relaxed it. r²SCAN in VASP at 420 eV (PAW, Γ point, dipole correction) then relaxed it for up to 12 steps, towards 0.12 eV/Å. Atoms tagged 0 stayed where the potentials put them, and those tagged 2 moved as one body. A threshold shift is the vacuum step of a blank, which is the same stack with a layer of HfO₂, less this stack's. The learned potential is poor for open 4f shells, so it melted Y in place of Gd, and only the DFT relaxation tells the two apart. There Gd is trivalent, with its 4f electrons held in the core, so their levels are left out of the gap. Our DFT code has no PAW file of Eu, Gd or Yb with 4f in the core, so VASP calculated these cells. The undoped ones are our DFT code's.", "check_against_measurements": "This method missed its check: for six elements, differences between mean shifts were 0.32 V off, where 0.25 was allowed and predicting no change gives 0.44. That supports a large change's direction, and not its size. The other quantities are unchecked. Measured with Gd alone, in other stacks: about −0.35 V from a cap of unknown dose, though +0.11 V without the gate's silicon overlayer (Caraveo-Frescas et al., Applied Physics Letters, 2012). Measured with Y alone, in other stacks: −0.14 V for 0.1 nm of its oxide, and −0.22 V for 0.7 nm (Zheng et al., IEEE Transactions on Electron Devices, 2022).", "limits": "There is no silicon channel, gate metal or fixed charge, and the layer was put at the interface by hand. The potentials have no explicit long-range electrostatics. PET-MAD's energies favour large dipoles more than r²SCAN's do, so it probably exaggerates differences between layers. The slab's free faces can set its gap. The melt's height is fixed by an assumed volume for each oxide, which the added thickness mostly repeats.", "note": "This is one small glass. Its step scatters from glass to glass by 0.6 to 1.2 V, depending on the layer, so only the mean of many is a prediction. A state's shares are of its weight inside VASP's PAW spheres, and another division would give other shares.", "zero_of_the_shifts": "The blank only adds HfO₂ to HfO₂, which should shift nothing, yet its vacuum step lies 0.26 ± 0.05 V from that of the stack with no layer, for an unknown cause. So the zero of these shifts is unsure by about that much, and those from the blank were mostly more negative than the measured ones.", "threshold_shift_of_all_cells_V": {"mean": -0.5, "standard_error": 0.072, "cells": 128, "mean_from_the_stack_with_no_layer": -0.236}, "r2SCAN": {"vacuum_step_hafnia_less_silica_eV": -1.498, "slab_gap_eV": 3.783, "highest_filled_state_shares": {"O": 0.95, "Si": 0.0, "Hf": 0.0, "Gd": 0.02, "Y": 0.03}, "lowest_empty_state_shares": {"O": 0.12, "Si": 0.0, "Hf": 0.88, "Gd": 0.0, "Y": 0.0}, "threshold_shift_V": 0.75, "largest_force_left_eV_per_angstrom": 0.196, "dopants": {"Gd": {"effective_coordination_number": 5.37, "oxygen_bond_angstrom": 2.318, "share_of_its_oxygens_on_Si": 0.21, "share_of_its_oxygens_on_Hf": 0.63}, "Y": {"effective_coordination_number": 4.45, "oxygen_bond_angstrom": 2.211, "share_of_its_oxygens_on_Si": 0.45, "share_of_its_oxygens_on_Hf": 0.45}}, "Si_O_Si_bridges": 44, "oxygens_on_one_Si": 8, "O_O_bonds": 0}, "structure_from_the_learned_potentials": {"cell_angstrom": [10.5, 10.5, 29.0], "elements": "O Si Si O Si Si O O O O O O O O Si Si O Si O O Si O Si O O O O O O O O O Si Si Si Si O Si O O O O O O O O O Si Si Si O O Si O Si Si Si O O Si O Si O O O O O O O O Si O O O O Hf O Hf Hf O O Hf O O Hf O O O O O O O O O Hf O O O O Hf Hf O Hf Hf Hf O O Hf O Hf O O Hf Hf Hf O Hf O Hf Hf O Hf O O O O O O O O O O O O Hf O O Hf O O Hf Hf O O O O Gd Gd O O O O Y Y Y O O Y Gd O O O Gd O", "tags": "00111101010010011110101010000111100000111001111110000100010111100000100121211221211121122222111212121221122221222221121211111112212111122221121211111111111111111111", "positions_angstrom": [[3.792, 8.636, 7.623], [7.759, 6.128, 5.89], [9.75, 1.152, 9.46], [1.902, 2.146, 12.769], [10.486, 8.742, 8.853], [2.108, 9.457, 10.946], [2.529, 9.743, 5.694], [4.14, 5.029, 9.789], [0.84, 8.974, 7.497], [9.616, 7.414, 8.829], [9.82, 1.981, 8.025], [0.315, 0.647, 6.005], [1.054, 8.663, 10.062], [5.934, 2.507, 5.599], [5.158, 8.145, 8.364], [7.312, 0.806, 11.394], [8.533, 1.422, 10.515], [3.155, 1.233, 9.048], [0.92, 4.821, 16.355], [5.305, 6.587, 7.982], [8.749, 5.187, 11.548], [7.894, 6.068, 7.501], [3.377, 3.942, 10.73], [7.062, 10.428, 5.554], [9.939, 1.301, 13.038], [6.581, 5.103, 5.442], [7.075, 1.338, 7.752], [5.059, 8.904, 5.316], [7.426, 7.683, 5.481], [5.052, 8.319, 9.958], [3.001, 8.304, 11.686], [6.292, 0.375, 10.183], [6.162, 3.321, 11.366], [0.003, 4.905, 6.029], [1.467, 10.311, 6.778], [2.9, 5.617, 5.823], [6.392, 8.9, 7.622], [5.436, 4.038, 5.907], [4.588, 3.47, 11.797], [5.035, 6.7, 12.144], [6.244, 2.934, 9.788], [0.161, 3.307, 5.876], [8.515, 2.015, 5.703], [7.146, 4.527, 11.794], [1.378, 10.15, 12.234], [8.892, 5.135, 9.893], [2.96, 2.652, 9.802], [6.292, 9.633, 13.589], [6.079, 1.505, 9.002], [7.073, 1.446, 6.133], [10.377, 5.223, 7.628], [4.625, 1.343, 8.331], [3.629, 8.592, 5.987], [8.441, 6.61, 12.207], [6.535, 8.962, 5.983], [9.963, 1.967, 6.405], [4.356, 5.309, 8.247], [5.848, 5.307, 15.177], [9.2, 5.596, 5.308], [0.758, 1.204, 12.127], [3.043, 0.022, 10.156], [4.628, 8.069, 11.497], [9.599, 10.081, 9.075], [1.372, 5.433, 5.355], [4.016, 4.548, 5.236], [2.956, 5.472, 7.448], [5.168, 4.098, 7.522], [2.117, 0.875, 7.852], [0.509, 1.394, 10.495], [3.246, 7.139, 5.415], [9.157, 5.873, 8.48], [7.498, 10.246, 12.625], [4.301, 7.51, 23.764], [0.269, 1.856, 16.001], [0.804, 10.324, 23.719], [4.31, 7.751, 18.319], [4.291, 9.049, 20.028], [0.803, 3.704, 22.229], [4.304, 8.956, 22.242], [0.907, 4.056, 19.932], [6.055, 5.119, 21.748], [2.808, 5.036, 19.522], [3.02, 3.609, 14.782], [6.115, 6.92, 17.982], [4.302, 3.704, 22.231], [9.501, 3.828, 17.926], [2.622, 10.463, 15.119], [6.055, 10.369, 21.758], [0.802, 5.07, 23.704], [7.8, 10.324, 23.719], [7.805, 5.071, 23.704], [2.553, 5.118, 21.748], [4.076, 1.045, 19.579], [8.897, 10.268, 15.743], [2.412, 10.42, 19.579], [7.8, 2.266, 23.76], [2.859, 9.48, 17.84], [7.8, 7.511, 23.763], [5.716, 9.486, 17.71], [6.052, 6.366, 23.334], [4.254, 10.122, 16.32], [4.301, 2.264, 23.762], [0.803, 8.958, 22.245], [0.15, 6.588, 16.801], [5.998, 10.354, 19.617], [2.553, 2.59, 21.947], [9.553, 7.843, 21.953], [7.803, 8.957, 22.243], [9.551, 10.37, 21.763], [6.26, 5.501, 19.6], [6.052, 7.843, 21.951], [2.552, 10.37, 21.76], [9.552, 6.365, 23.334], [9.551, 1.123, 23.343], [2.552, 6.366, 23.334], [4.399, 6.384, 19.865], [9.473, 4.855, 19.641], [0.803, 2.266, 23.759], [9.481, 8.164, 19.61], [6.052, 1.119, 23.341], [4.046, 8.071, 15.887], [9.151, 1.491, 14.853], [2.82, 3.629, 18.006], [6.863, 8.368, 14.427], [1.215, 1.116, 18.445], [4.35, 1.627, 16.63], [5.932, 4.233, 18.016], [9.552, 2.591, 21.949], [4.307, 10.322, 23.716], [6.464, 1.523, 18.802], [4.304, 5.07, 23.705], [4.35, 3.839, 20.092], [2.877, 6.344, 17.866], [0.797, 9.054, 20.098], [4.782, 2.551, 18.387], [9.553, 5.118, 21.747], [6.051, 2.591, 21.948], [7.801, 3.705, 22.23], [2.553, 7.844, 21.952], [7.736, 9.197, 20.045], [0.848, 3.091, 17.534], [2.552, 1.121, 23.342], [7.716, 4.014, 20.149], [0.803, 7.51, 23.763], [5.496, 0.12, 14.626], [7.926, 2.894, 15.24], [1.35, 4.402, 13.353], [0.596, 10.151, 16.714], [8.165, 6.487, 19.655], [2.211, 4.653, 11.485], [9.862, 4.382, 12.361], [0.082, 6.485, 18.844], [6.667, 6.308, 13.394], [3.638, 1.806, 14.134], [2.488, 8.274, 14.255], [9.544, 8.714, 17.746], [2.367, 6.198, 14.249], [7.446, 4.543, 16.446], [7.609, 8.447, 16.579], [0.896, 8.145, 15.788], [5.139, 9.268, 12.492], [6.632, 2.026, 12.234], [3.637, 5.385, 15.813], [8.729, 6.459, 16.266]]}, "structure_after_r2SCAN": {"cell_angstrom": [10.5, 10.5, 29.0], "elements": "O Si Si O Si Si O O O O O O O O Si Si O Si O O Si O Si O O O O O O O O O Si Si Si Si O Si O O O O O O O O O Si Si Si O O Si O Si Si Si O O Si O Si O O O O O O O O Si O O O O Hf O Hf Hf O O Hf O O Hf O O O O O O O O O Hf O O O O Hf Hf O Hf Hf Hf O O Hf O Hf O O Hf Hf Hf O Hf O Hf Hf O Hf O O O O O O O O O O O O Hf O O Hf O O Hf Hf O O O O Gd Gd O O O O Y Y Y O O Y Gd O O O Gd O", "tags": "00111101010010011110101010000111100000111001111110000100010111100000100121211221211121122222111212121221122221222221121211111112212111122221121211111111111111111111", "positions_angstrom": [[3.792, 8.636, 7.623], [7.759, 6.128, 5.89], [9.759, 1.136, 9.422], [1.898, 2.208, 12.629], [10.451, 8.744, 8.83], [2.136, 9.447, 10.852], [2.529, 9.743, 5.694], [4.146, 5.036, 9.791], [0.84, 8.974, 7.497], [9.595, 7.41, 8.837], [9.82, 1.981, 8.025], [0.315, 0.647, 6.005], [1.018, 8.682, 10.034], [5.934, 2.507, 5.599], [5.158, 8.145, 8.364], [7.338, 0.89, 11.312], [8.552, 1.498, 10.442], [3.156, 1.252, 9.028], [0.753, 5.049, 15.916], [5.305, 6.587, 7.982], [8.794, 5.074, 11.492], [7.894, 6.068, 7.501], [3.326, 3.969, 10.709], [7.062, 10.428, 5.554], [9.946, 1.17, 12.862], [6.581, 5.103, 5.442], [7.075, 1.338, 7.752], [5.059, 8.904, 5.316], [7.426, 7.683, 5.481], [5.123, 8.375, 9.933], [3.012, 8.244, 11.526], [6.29, 0.434, 10.154], [6.142, 3.394, 11.325], [0.003, 4.905, 6.029], [1.467, 10.311, 6.778], [2.9, 5.617, 5.823], [6.392, 8.9, 7.622], [5.436, 4.038, 5.907], [4.554, 3.472, 11.781], [5.15, 6.765, 12.084], [6.216, 2.985, 9.755], [0.161, 3.307, 5.876], [8.515, 2.015, 5.703], [7.12, 4.616, 11.7], [1.491, 10.148, 12.179], [8.912, 5.069, 9.848], [2.952, 2.667, 9.782], [6.246, 9.76, 13.433], [6.071, 1.551, 8.978], [7.073, 1.446, 6.133], [10.377, 5.223, 7.628], [4.625, 1.343, 8.331], [3.629, 8.592, 5.987], [8.711, 6.523, 12.17], [6.535, 8.962, 5.983], [9.963, 1.967, 6.405], [4.356, 5.309, 8.247], [5.904, 5.478, 14.912], [9.2, 5.596, 5.308], [0.811, 1.188, 12.039], [3.087, 0.012, 10.098], [4.647, 8.096, 11.438], [9.544, 10.07, 9.038], [1.372, 5.433, 5.355], [4.016, 4.548, 5.236], [2.956, 5.472, 7.448], [5.168, 4.098, 7.522], [2.117, 0.875, 7.852], [0.56, 1.305, 10.404], [3.246, 7.139, 5.415], [9.157, 5.873, 8.48], [7.487, 10.289, 12.488], [4.213, 7.82, 23.3], [0.192, 2.151, 15.575], [0.716, 10.635, 23.255], [4.173, 8.037, 17.932], [4.2, 9.347, 19.624], [0.715, 4.015, 21.765], [4.216, 9.266, 21.778], [0.82, 4.314, 19.517], [5.967, 5.43, 21.283], [2.681, 5.328, 19.092], [3.03, 3.81, 14.568], [5.976, 7.194, 17.601], [4.214, 4.014, 21.767], [9.423, 4.018, 17.55], [2.597, 10.677, 14.812], [5.967, 10.68, 21.293], [0.714, 5.38, 23.24], [7.713, 10.634, 23.254], [7.717, 5.381, 23.24], [2.465, 5.428, 21.284], [4.002, 1.325, 19.162], [8.765, 10.577, 15.535], [2.335, 10.72, 19.166], [7.712, 2.576, 23.296], [2.758, 9.74, 17.473], [7.712, 7.821, 23.299], [5.615, 9.749, 17.383], [5.964, 6.676, 22.87], [4.189, 10.384, 16.004], [4.213, 2.574, 23.298], [0.715, 9.268, 21.78], [0.117, 6.863, 16.43], [5.918, 10.664, 19.191], [2.466, 2.9, 21.483], [9.465, 8.153, 21.488], [7.715, 9.267, 21.779], [9.464, 10.68, 21.298], [6.14, 5.791, 19.165], [5.964, 8.153, 21.487], [2.464, 10.681, 21.296], [9.464, 6.675, 22.87], [9.463, 1.433, 22.879], [2.464, 6.676, 22.87], [4.272, 6.65, 19.436], [9.393, 5.116, 19.211], [0.715, 2.576, 23.295], [9.434, 8.405, 19.198], [5.964, 1.429, 22.877], [4.032, 8.324, 15.632], [9.026, 1.706, 14.531], [2.738, 3.947, 17.564], [6.83, 8.499, 14.245], [1.179, 1.427, 18.027], [4.291, 1.886, 16.26], [5.782, 4.529, 17.604], [9.464, 2.901, 21.484], [4.219, 10.632, 23.252], [6.377, 1.836, 18.385], [4.216, 5.38, 23.24], [4.236, 4.127, 19.661], [2.685, 6.663, 17.489], [0.719, 9.358, 19.662], [4.683, 2.833, 17.995], [9.465, 5.428, 21.283], [5.963, 2.901, 21.484], [7.713, 4.016, 21.766], [2.465, 8.155, 21.488], [7.682, 9.472, 19.564], [0.775, 3.344, 17.113], [2.464, 1.431, 22.878], [7.614, 4.322, 19.698], [0.715, 7.821, 23.299], [5.511, 0.318, 14.417], [7.805, 3.116, 14.891], [1.281, 4.536, 13.339], [0.549, 10.407, 16.295], [8.083, 6.753, 19.133], [2.14, 4.708, 11.402], [9.777, 4.11, 12.298], [0.04, 6.711, 18.489], [6.854, 6.458, 13.271], [3.723, 2.055, 13.862], [2.475, 8.479, 13.965], [9.591, 8.859, 17.328], [2.377, 6.397, 14.031], [7.479, 4.688, 16.187], [7.524, 8.634, 16.367], [0.81, 8.379, 15.356], [5.042, 9.355, 12.412], [6.676, 2.109, 12.177], [3.736, 5.611, 15.552], [8.696, 6.648, 15.913]]}, "run_times": ["melt and quench of 2 cells with the learned potential PET-MAD, 64 runs (164 atoms): 1,919 to 4,267 s each on 4 vCPUs (AMD EPYC, Intel Xeon).", "r²SCAN relaxation in VASP, 128 runs (164 atoms): 941 to 3,904 s each on 16 vCPUs (AMD EPYC, Intel Xeon).", "HSE06 single point in VASP, 4 runs (164 atoms): 1,253 to 2,311 s each on 16 vCPUs (AMD EPYC, Intel Xeon)."]}